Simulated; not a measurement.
{"formula": "MgHf4SnC2", "space_group": "P-6m2", "property": "relaxed structure and formation energy", "method": {"name": "r²SCAN", "program": "dft", "known_error": "On alloys and other crystals with few anions or none in our tests, it missed measured formation enthalpies by 0.05 eV per atom and volumes by 1.5% on average. Its competing phases and elements may have used any of our builds. Put on one zero, their energies agreed within 0.13 meV per atom in nine of ten, but about one magnetic run in fifty ended in another state."}, "notes": ["A learned potential took the relaxation's first steps, and DFT finished it. No distortion of lower symmetry was looked for, except any that an order of spins or orbitals brings, so the crystal may be unstable against one.", "The values with spin–orbit coupling rest on a further run, with no atom moved. All the others leave it out.", "The hull is built from a list of measured and predicted phases of these elements, in the same method. Most of those were relaxed by a learned potential and then loosely by DFT, which in a few left the potential's cell as it was.", "In our tests the cohesive energies of 22 transition metals missed by 0.4 eV per atom on average, and a compound carries its elements' errors in proportion.", "The states at the Fermi level are averaged over about 0.1 eV.", "A label such as Hf1 counts that element's sites, in the structure's order.", "Our list of phases has no other structure of this formula, so none was compared.", "r²SCAN puts grey tin, the reference for Sn, about 0.1 eV per atom too far below white tin, the metal (against the real difference in Mehl et al., arXiv:2010.07168). So a metal's formation energy can be about 0.1 eV too high for each Sn atom, as our fit to measured intermetallics also finds, with a wide scatter. That changes its energy above the hull only where elemental Sn is a competing phase."], "structure": {"cell": {"a": 3.31, "c": 14.999}, "sites": [["Mg", "1a", 0, 0, 0], ["Hf", "2g", 0, 0, 0.3399], ["Hf", "2h", "1/3", "2/3", 0.1766], ["Sn", "1d", "1/3", "2/3", 0.5], ["C", "2i", "2/3", "1/3", 0.2584]], "relaxed_in": "r²SCAN", "before_relaxation": {"source": "a calculated one from the Open Quantum Materials Database", "space_group": "P-6m2", "cell": {"a": 3.316, "c": 15.043}, "sites": [["Mg", "1a", 0, 0, 0], ["Hf", "2g", 0, 0, 0.3388], ["Hf", "2h", "1/3", "2/3", 0.1761], ["Sn", "1d", "1/3", "2/3", 0.5], ["C", "2i", "2/3", "1/3", 0.2574]]}}, "values": {"formation_energy_eV_per_atom": -0.692, "energy_above_hull_meV_per_atom": 39, "cohesive_energy_eV_per_atom": 6.4, "band_gap_eV": 0.0, "states_at_fermi_level_per_eV_per_atom": 0.3, "unenhanced_sommerfeld_coefficient_mJ_per_K2_per_mol_of_atoms": 0.7, "density_g_per_cm3": 10.28, "volume_Å3_per_atom": 17.79, "magnetic_order": "none", "formation_energy_with_spin_orbit_eV_per_atom": -0.694, "band_gap_with_spin_orbit_eV": 0.0, "states_at_fermi_level_with_spin_orbit_per_eV_per_atom": 0.31, "dimensions_of_bonding": 3, "is_polar": false, "nearest_neighbours_Å": {"Hf–C": 2.27, "Hf–Sn": 3.07, "Mg–Hf": 3.27}, "neighbours": {"Mg": "6 Hf at 3.27 Å and 6 Mg at 3.31 Å [anticuboctahedron]", "Hf1": "3 C at 2.27 Å, 3 Sn at 3.07 Å and 9 Hf (3 at 3.11 and 6 at 3.31 Å)", "Hf2": "3 C at 2.27 Å, 9 Hf (3 at 3.11 and 6 at 3.31 Å) and 3 Mg at 3.27 Å", "Sn": "6 Hf at 3.07 Å and 6 Sn at 3.31 Å [anticuboctahedron]", "C": "6 Hf at 2.27 Å [CHf₆ octahedron, angles 86 to 94°]"}, "lowest_mixture_of_other_formulas": [{"formula": "Hf3SnC", "space_group": "Cmcm", "share_of_atoms": 0.521, "formation_energy_eV_per_atom": -0.719, "structure_is_from": "OQMD"}, {"formula": "Hf6C5", "space_group": "C2/m", "share_of_atoms": 0.229, "formation_energy_eV_per_atom": -1.04, "structure_is_from": "Alexandria"}, {"formula": "Hf3SnC2", "space_group": "P6_3/mmc", "share_of_atoms": 0.125, "formation_energy_eV_per_atom": -0.948, "structure_is_by_analogy": true}, {"formula": "Mg", "share_of_atoms": 0.125}], "energy_above_that_mixture_meV_per_atom": 39}, "notes_on_the_results": {"notes": ["Through its 3 C, each Hf shares edges with 3 Hf, and corners with 9 Hf (Hf–C–Hf 94 to 180°). That count leaves out Mg and Sn.", "The formation energy is relative to hcp Mg, hcp Hf, grey Sn and graphite.", "No lower state came from starting with parallel spins.", "Its electrons could fill whole bands, but these overlap the next by at least 1.64 eV."]}, "run_times": {"relaxation_and_ground_state": ["The learned potential PET-MAD, first guess at the structure, which DFT may not use (8 atoms): 11 s on 4 vCPUs (AMD EPYC).", "r²SCAN single point, 5 runs (8 atoms): from 10 s (363 k-points, light settings) to 23 s (363 k-points, spin-polarised, light settings) on 4 vCPUs, summing to 82 s.", "r²SCAN relaxation (8 atoms, 363 k-points, 5 steps): 21 s on 4 vCPUs (AMD EPYC).", "r²SCAN single point with band energies (8 atoms, 432 k-points, bands at 150 k-points): 28 s on 4 vCPUs (AMD EPYC).", "r²SCAN single point with density of states (8 atoms, 162 k-points, 1,296-point k-mesh for the density of states): 20 s on 4 vCPUs (AMD EPYC).", "r²SCAN+SOC single point with density of states (8 atoms, 162 k-points, 1,296-point k-mesh for the density of states): 23 s on 16 vCPUs (AMD EPYC).", "Together these used 17 vCPU-minutes."]}}